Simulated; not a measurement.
{"fragment": "SiH4", "formula": "SiH4", "covered_by": "hfac*, 3 in the cell, or 1.7 a nm²", "abbreviations": {"hfac": "hexafluoroacetylacetonate, C5HO2F6"}, "face": "Rh(211)", "about": "Part of a network of reactions for the thermal atomic layer deposition of Rh on itself. The slab was cut from the crystal at rev-vdW-DF2's lattice (a = 3.811 Å), and is 8.4 Å thick, with its lowest 50% of atoms held. It has (111) terraces three atoms wide, between (100) steps. In rev-vdW-DF2's tests of this slab with Cl, CO and an adatom, a finer k-mesh than the energies' moved an energy of adsorption by up to 0.02 eV (1.3%), a wider cell (where the site was the same) by 0.006 eV (0.4%), and more held layers by 0.03 eV (1.7%), where the percentages are of those energies' mean size. The clean slab has no moment in rev-vdW-DF2, but r²SCAN+rVV10 has a magnetic state that is 2 meV an atom lower, which isn't used.", "method": "Plane-wave PAW DFT in our DFT code. rev-vdW-DF2 made the structures and vibrations, from starts that learned potentials proposed, and r²SCAN+rVV10, optB88-vdW and RPBE are single points on those structures. optB88-vdW is close kin to rev-vdW-DF2, so their agreement shows little. RPBE has no dispersion, so it binds large fragments too weakly, to the slab and to each other. A star marks what is adsorbed. Energies are electronic, with no zero-point energy unless they say so. PET-MAD ran with D3 dispersion. The slab is Rh120, with its lowest 60 atoms held, in a cell of 1.78 nm² by 27.5 Å, with a dipole correction. Its k-mesh is 2×2 shifted for structures and 2×2 shifted for energies, which are extrapolated from a Gaussian smearing of 0.2 eV. Each energy had a search for lower electronic states. rev-vdW-DF2's also tested for a magnet, and the other methods have spin only where it found one. In a bond or a structure the slab's atoms are marked (s) and the layer's (l), and z is from the slab's highest atom under the layer alone. Atoms count as bonded within 1.22 times the sum of their covalent radii plus 0.1 Å, and hollows of different stacking aren't told apart. Wavenumbers are with the slab held still, so by the reduced mass the stretch of a bond to one of its atoms is too low, by up to about half where that atom is much the lighter. The layer is held still too, so the stretch of a heavy atom's bond to one of its light atoms can be several times too low. The layer's copies are spectators, and whatever the equation names is added to them. Every structure has that same count, which stay whole on the slab but are arranged anew, and its energy is taken against the layer alone, as its own search arranged it, which needn't be the lowest way. What is added can squeeze the spectators into the rest of a small cell, which can cost more than on a wide face at this coverage. Only a metal atom that is added, bare or in a complex, may bond to spectators, and not if one of its ligands is their like. Any other bond to one counts as another species, and so as another step. Whether such a layer would form, or last at a process's temperature, isn't tested here.", "the_layer_alone_in_rev-vdW-DF2": {"copies_by_their_bonds": {"C to 1 Rh (×2); O to 1 Rh (×2)": 3}}, "known_errors": ["Against 9 binding energies of H, O and small molecules on Ru, Rh and Ir, derived from measurements, the mean absolute error was 0.33 eV (29% of the mean size) in rev-vdW-DF2, 0.49 (43%) in r²SCAN+rVV10, 0.33 (29%) in optB88-vdW and 0.29 (25%) in RPBE. In rev-vdW-DF2, all of them were too strong. RPBE's error is mostly that of NH₃ and two alkanes, which it binds too weakly or not at all. In rev-vdW-DF2, 7 differences between them of over 0.2 eV (0.61 on average) were 25% off, and 100% had the right sign. So rev-vdW-DF2 missed our pass mark (0.2 eV and 25%, with differences under 50% off and 85% right in sign). Trends between faces are barely tested. No measured case had a halogen, a precursor or a large ligand, or was on Mo or a compound.", "That check is of clean faces. Among spectators only two values were checked, water's binding among O on Ru and CO's barrier to burning among O on Rh (with 0.44 of a layer, against the measured 0.5), and the mean absolute error was 0.18 eV (20% of the mean size) in rev-vdW-DF2, 0.33 (37%) in r²SCAN+rVV10, 0.18 (21%) in optB88-vdW and 0.27 (30%) in RPBE. These are too few for a pass.", "A lower arrangement may exist. A fragment that is no step's reactant has seldom had such a start.", "Of 161 random states and tops on covered faces, a search twice as long from another seed found one lower by over 0.1 eV for 29 (18%), by 1.12 eV at most, and only a higher one for 25. It found one for 1 of the 2 that had none.", "In 14 random cases with no spin in the narrower cells, VASP's r²SCAN+rVV10 gave the saddles' heights over their two ends within 0.008 eV of this program's on average (1.0% of their mean size), and 0.04 eV at worst."], "search": "The learned potential PET-MAD relaxed 56 starts, and then 32 changes to the lowest. The starts brought the free molecule down onto the layer or into a hole in it, so a lower form may lie behind a barrier. Some were set aside, as it broke up (40 starts). Another learned potential relaxed the lowest again. DFT relaxed 5 of the proposed structures.", "reaction": "SiH4(g) → SiH4*", "its_energy_eV": {"covered": {"rev-vdW-DF2": -0.28, "r²SCAN+rVV10": -0.29, "optB88-vdW": -0.39, "RPBE": 0.12, "range": "0.51 eV, 189% of their mean size (0.11 eV without RPBE)", "signs": "differ, but only by RPBE's"}}, "in_rev-vdW-DF2": {"bonded": "it lies clear of the slab", "bonds_to_the_slab_Å": "none, and the nearest contact is 3.53 Å", "own_bonds_Å": {"Si1–H2": 1.49, "Si1–H3": 1.49, "Si1–H4": 1.49, "Si1–H5": 1.49}, "bader_charge_e": 0.03, "bader_charges_e": {"Si1": 2.63, "H2": -0.66, "H3": -0.65, "H4": -0.64, "H5": -0.65}, "work_function_eV": {"the_layer_alone": 5.8, "with_it": 5.82}, "wavenumbers_cm-1": "44 51 54 128 163 192 879 881 888 944 947 2162 2168 2185 2192", "to_the_nearest_spectators_Å": ["Si1–O(l) 3.19", "Si1–F(l) 3.67", "Si1–O(l) 3.77"], "structure_Å": "Si1 0.00 0.00 4.36; H2 -0.71 0.50 5.57; H3 -0.35 -1.44 4.17; H4 1.47 0.14 4.54; H5 -0.45 0.78 3.18; O(l) 1.47 -1.34 1.87; F(l) -2.75 -0.04 1.93; O(l) 1.23 2.40 1.73"}, "notes": ["On the clean face it relaxed to SiH* + 3 H*.", "Some of the clean face's values are from a cell of another width."], "doubts": ["Some of these results are doubtful; see the notes after them."], "notes_on_the_results": {"doubts": ["In rev-vdW-DF2 2 of 5 starts of SiH4* didn't stay as they were. The lowest of those became SiH3* + H*, 2.03 eV below the given state, which may be short-lived.", "On PET-MAD 40 of 56 starts of SiH4* broke up, so it may split where it reaches the slab, as most of those starts put it in a ready hole in the layer. Its state is only the lowest that stayed whole."]}, "run_times": ["a search for a fragment's layers with the learned potential PET-MAD (218 atoms): 7,872 s on 16 vCPUs (AMD EPYC).", "anneals by molecular dynamics, and relaxations with a learned potential, and not DFT (162 atoms): 142 s on one shared H100.", "relaxations with a learned potential, and not DFT, 2 runs (162 to 167 atoms): 3 s each on one shared H100.", "rev-vdW-DF2 relaxation of a slab in our DFT code, 9 runs (162 to 167 atoms): 321 to 2,735 s each on 16 vCPUs (AMD EPYC, Intel Xeon).", "rev-vdW-DF2 single point on a slab in our DFT code, with a search for lower electronic states, 3 runs (162 to 167 atoms): 86 to 2,702 s each on 16 vCPUs (AMD EPYC, Intel Xeon).", "a search for a fragment's poses with the learned potential PET-MAD (125 atoms): 317 s on 16 vCPUs (AMD EPYC).", "a search for a fragment's poses among spectators with the learned potential PET-MAD (167 atoms): 964 s on 16 vCPUs (Intel Xeon).", "r²SCAN+rVV10 single point on a slab in our DFT code, with a search for lower electronic states, 2 runs (162 to 167 atoms): 364 to 538 s each on 16 vCPUs (AMD EPYC).", "optB88-vdW single point on a slab in our DFT code, with a search for lower electronic states, 2 runs (162 to 167 atoms): 146 to 151 s each on 16 vCPUs (AMD EPYC).", "RPBE single point on a slab in our DFT code, with a search for lower electronic states, 2 runs (162 to 167 atoms): 92 to 116 s each on 16 vCPUs (AMD EPYC).", "rev-vdW-DF2 force constants of an adsorbate by finite differences in our DFT code (167 atoms): 4,071 s on 16 vCPUs (Intel Xeon)."]}